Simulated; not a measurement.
{"formula": "Ce6Pt11In14", "space_group": "C2/m", "property": "magnetic ground state among collinear orders", "method": {"name": "r²SCAN", "program": "dft", "known_error": "On compounds of Ce, Yb and the actinides in our tests, it told rightly whether a magnet has a net moment or is an antiferromagnet in 29 of 41, and gave moments to 30 of 43 that have no magnetic order. Its competing phases and elements may have used any of our builds. Put on one zero, their energies agreed within 0.13 meV per atom in nine of ten, but about one magnetic run in fifty ended in another state."}, "notes": ["The moments are spins alone, and a site's is that within a sphere whose radius is about 0.4 of its atom's shortest bond.", "A label such as Ce1 counts that element's sites, in the structure's order.", "The values with spin–orbit coupling rest on a further run, with no atom moved and the spins started along c. All the others leave it out. A small change in Ce's spin doesn't show that the coupling matters little.", "The polarisation is averaged over about 0.1 eV.", "r²SCAN leaves the 4f electron of trivalent Ce at the Fermi level, which can make an insulator a metal. A partly filled 4f shell has several states in r²SCAN, and a calculation can end in one that is up to 0.1 eV per atom above the lowest.", "r²SCAN can give a metal moments that are too large, or that the real one lacks, and can choose the wrong order.", "The moment on Ce is the spin alone, without the orbital moment, which opposes the spin and is usually larger."], "caution": "Some of these results are doubtful; see the notes after them.", "structure": {"cell": {"a": 22.842, "b": 4.454, "c": 15.211, "beta": 119.5}, "sites": [["Ce", "4i", 0.1197, 0, 0.858], ["Ce", "4i", 0.1379, 0, 0.1311], ["Ce", "4i", 0.3692, 0, 0.6837], ["Pt", "2a", 0, 0, 0], ["Pt", "4i", 0.0264, 0, 0.2003], ["Pt", "4i", 0.0612, 0, 0.4044], ["Pt", "4i", 0.2409, 0, 0.3556], ["Pt", "4i", 0.3234, 0, 0.9603], ["Pt", "4i", 0.3593, 0, 0.2808], ["In", "4i", 0.0651, 0, 0.6005], ["In", "4i", 0.2035, 0, 0.5064], ["In", "4i", 0.2314, 0, 0.7452], ["In", "4i", 0.2615, 0, 0.0812], ["In", "4i", 0.3827, 0, 0.4742], ["In", "4i", 0.4648, 0, 0.0711], ["In", "4i", 0.4861, 0, 0.3025]], "relaxed_in": "r²SCAN", "starting_structure": "a calculated one from the Open Quantum Materials Database"}, "values": {"magnetic_order": "ferromagnetic", "kind_of_order_is_decided_in_this_method": false, "net_moment_μB_per_formula_unit": 5.85, "magnetisation_T": 0.1, "site_moments_μB": {"Ce1": 0.95, "Ce2": 0.83, "Ce3": 0.95}, "spin_polarisation_at_fermi_level_percent": 21, "with_spin_orbit": {"sizes_of_spin_moments_μB": {"Ce": {"from": 0.8, "to": 0.93}}, "net_spin_moment_μB_per_formula_unit": 5.72}, "without_it_on_the_same_k_points": {"sizes_of_spin_moments_μB": {"Ce": {"from": 0.84, "to": 0.96}}, "net_spin_moment_μB_per_formula_unit": 5.94}, "list_of_orders": [{"order": "spins opposed in none of the Ce2–Ce3 pairs at 3.66 Å, all of the Ce1–Ce2 pairs at 3.97 Å, all of the Ce1–Ce3 pairs at 5.46 Å and none of the Ce1–Ce1 pairs at 5.81 Å", "energy_meV_per_magnetic_atom": -3.5}, {"order": "spins opposed in none of the Ce2–Ce3 pairs at 3.66 Å, all of the Ce1–Ce2 pairs at 3.97 Å, all of the Ce1–Ce3 pairs at 5.46 Å and all of the Ce1–Ce1 pairs at 5.81 Å", "energy_meV_per_magnetic_atom": -3.4}, {"order": "spins opposed in none of the Ce2–Ce3 pairs at 3.66 Å, none of the Ce1–Ce2 pairs at 3.97 Å, none of the Ce1–Ce3 pairs at 5.46 Å and all of the Ce1–Ce1 pairs at 5.81 Å", "energy_meV_per_magnetic_atom": -3.2}, {"order": "parallel spins", "energy_meV_per_magnetic_atom": 0}, {"order": "spins opposed in all of the Ce2–Ce3 pairs at 3.66 Å, none of the Ce1–Ce2 pairs at 3.97 Å, none of the Ce1–Ce3 pairs at 5.46 Å and all of the Ce1–Ce1 pairs at 5.81 Å", "energy_meV_per_magnetic_atom": 1.9}]}, "ground_state": {"method": "r²SCAN", "program": "dft", "energy_above_hull_meV_per_atom": 40}, "notes_on_the_results": {"notes": ["By their coarse meshes of k-points, the list's energies can be several meV off.", "The magnetic order is undecided, since the lowest states are too close to rank with confidence. One of them has opposed spins and no net moment, and the values are for another.", "No state is clearly lower than this one, of those found from 41 collinear starts. The list's distances and energies, per Ce, are from rougher runs with fewer k-points, on the structure relaxed from parallel spins. With the full k-points, and relaxed only where that promised a gain, the best other state (spins opposed in none of the Ce2–Ce3 pairs at 3.66 Å, none of Ce1–Ce2 at 3.97 Å, none of Ce1–Ce3 at 5.46 Å and all of Ce1–Ce1 at 5.81 Å) lies 0.6 meV per Ce lower. That is so slight that parallel spins are shown by convention. The list leaves out further states, from −3.1 up."]}}